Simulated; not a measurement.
{"reaction": "AlCl2(NEt2) → AlHCl2 + EtN=CHMe", "what": "β-Hydride elimination from NEt2 in dichloro(diethylamido)aluminium, in the gas", "ligands": {"NEt2": "diethylamido"}, "about": "Each species is calculated as one uncharged molecule in vacuum, in its lowest form found, whatever its form in a real solid, liquid or vapour. Molecules are chosen to fill series, and some have never been made.", "series": ["β-Hydride elimination from NEt2 in MCl2(NEt2), in the gas", "β-Hydride elimination from X in AlCl2X, in the gas", "β-Hydride elimination from NEt2 in Al(NEt2)Z2, in the gas"], "method": {"program": "The DFT code, in Gaussian basis sets, with all electrons and scalar relativity (X2C).", "structures": "Shapes, conformers and spins were searched with the learned potential OrbMol-v2. The lowest few of each spin were then relaxed in PBE0-D3(BJ), which also gave the harmonic vibrations. That used x2c-TZVPPall on C and H, and the energies' basis on other atoms.", "energies": "Single points on those structures, each with a search for lower electronic states, in x2c-TZVPPall (quadruple zeta from K on) with added diffuse functions, and with no counterpoise correction. Open shells are unrestricted, and so is a singlet where that lowers it. Each species has the spin that is lowest in ωB97M-V, which is the main method. ωB97M(2) is a double hybrid.", "CCSD(T)": "On restricted Hartree–Fock orbitals, in x2c-TZVPPall, plus MP2's change on going to x2c-QZVPPall with added diffuse functions. Hf to Hg instead have cc-pwCVTZ-PP and cc-pwCVQZ-PP, with core potentials. The valence is correlated, with any shells just under it, and the rest is frozen. It isn't extrapolated to a complete basis.", "thermal_terms": "An ideal gas at 1 bar, of rigid rotors with PBE0-D3(BJ)'s unscaled harmonic vibrations. The entropy of modes under about 100 cm⁻¹ is damped by Grimme's formula. Only one conformer counts, so entropies and free energies of floppy molecules are rough. All the methods share these terms, and the spin–orbit shift.", "charges_and_bond_orders": "Intrinsic charges and spin populations come from the DFT code's own form of intrinsic atomic orbitals, and bond orders are Wiberg–Mayer indices in similar orbitals.", "spin_orbit_coupling": "Only degenerate radicals' first-order lowering is counted, from their PBE0 orbitals, or for a free atom from the DFT code's built-in PBE atom."}, "check_against_measurements": "This kind of step is unchecked, as the check had no such case. On 16 measured enthalpies of reductive elimination (of H2, CH4, SiH4 or a halogen, mostly from groups 13 and 14), ωB97M-V is off by a mean of 11 kJ/mol (3.7%), and passes the marks that were set beforehand.", "check_of_the_search": "Of 139 random reactions that were searched again, with 2.5 times the effort and other random starts, 0 of 263 species and 2 of 32 saddles came out over 4 kJ/mol lower. The largest fall in a barrier was 41 kJ/mol (13%). The reaction enthalpies moved by a mean of 0.1 kJ/mol (0.04%). That leaves out 1 whose repeat hadn't ended.", "products_less_reactants": {"enthalpy_at_298_K_kJ_per_mol": {"ωB97M-V": 161.6, "PBE0-D3(BJ)": 168.6, "r²SCAN-D4": 163.4, "ωB97M(2)": 162.3, "CCSD(T)": 162.3}, "agreement": "The 5 values agree on its sign. They span 7 kJ/mol, or 4% of ωB97M-V's.", "its_parts_kJ_per_mol": {"ωB97M-V electronic energy": 181.8, "spin–orbit shift": 0.0, "PBE0-D3(BJ) zero-point energy": -21.1, "heating to 298 K": 0.9}, "PBE0-D3(BJ)_entropy_at_298_K_J_per_mol_K": 181, "ωB97M-V_Gibbs_energy_at_1_bar_kJ_per_mol": {"298 K": 108, "500 K": 68, "700 K": 29}, "D3(BJ)_dispersion's_part_of_PBE0's_value_kJ_per_mol": 16.2}, "barrier": {"path": "One step, in the reactant's spin, in which a hydrogen moves from the ligand's β carbon to the centre, through a four-membered ring. No other mechanism was searched, and one may be faster.", "search": "It's the lowest found in 24 tries with the learned potential OrbMol-v2, refined in PBE0-D3(BJ). Only the potential's own saddle, which lies close by, was followed downhill to both sides.", "check_against_measurements": "This reaction counts as unchecked, as the check had too few cases like it. A check on 9 measured activation energies (of β-hydride elimination from alkyls of B, Al and Ga, and of the decay of SiH4, Si2H6 and GeH4) missed its marks, as only 5 gave a saddle in PBE0. With ωB97M-V added for such saddles, 9 of the same cases give one, and ωB97M-V is off by a mean of 10 kJ/mol (6.3%), and most on Si2H6, whose saddle lies under its products. Its changes between like molecules are 83% off, and too few are clear for a verdict.", "notes": ["In enthalpy the saddle lies below the separate products, so parting those takes more than this barrier."], "from_the_separate_reactants_to_the_saddle_without_tunnelling": {"enthalpy_at_298_K_kJ_per_mol": {"ωB97M-V": 139.4, "PBE0-D3(BJ)": 133.1, "r²SCAN-D4": 122.3, "ωB97M(2)": 143.3, "CCSD(T)": 144.1}, "agreement": "The 5 values agree on its sign. They span 22 kJ/mol, or 16% of ωB97M-V's.", "its_parts_kJ_per_mol": {"ωB97M-V electronic energy": 155.9, "spin–orbit shift": 0.0, "PBE0-D3(BJ) zero-point energy": -14.7, "heating to 298 K": -1.8}, "PBE0-D3(BJ)_entropy_at_298_K_J_per_mol_K": -9, "ωB97M-V_Gibbs_energy_at_1_bar_kJ_per_mol": {"298 K": 142, "500 K": 143, "700 K": 143}, "D3(BJ)_dispersion's_part_of_PBE0's_value_kJ_per_mol": -1.5}, "saddle_in_PBE0-D3(BJ)": {"imaginary_wavenumber_cm⁻¹": 548, "breaking": [{"bond": "C–H", "length_Å": 1.758, "order": 0.26}, {"bond": "Al–N", "length_Å": 1.914, "order": 0.47}], "forming": [{"bond": "Al–H", "length_Å": 1.681, "order": 0.49}], "moving_hydrogen's_intrinsic_charge_e": -0.2, "centre's_intrinsic_charge_e": 0.98, "atoms_Å": "Al 0.000 0.000 0.000; Cl 0.363 0.912 1.859; Cl -1.818 -1.019 -0.280; C -0.092 1.823 -3.836; C -0.483 0.864 -2.728; N 0.392 1.030 -1.565; C 1.548 0.365 -1.600; C 2.751 0.880 -0.886; H -0.132 2.854 -3.482; H -0.768 1.721 -4.686; H 0.924 1.626 -4.188; H -1.507 1.055 -2.410; H -0.455 -0.171 -3.094; H 1.290 -0.965 -0.480; H 1.751 -0.288 -2.455; H 3.209 1.620 -1.551; H 3.469 0.086 -0.692; H 2.487 1.383 0.043"}}, "rates": {"method": "Transition-state theory for this one path, with no tunnelling or recrossing. It's capped where the step or its reverse would outrun the collisions of hard spheres 5 Å across. It's the forward rate alone, in the high-pressure limit, so a small molecule at a reactor's pressure can be far slower, and a surface far faster. The rates aren't checked against measurements, and an error of 10 kJ/mol changes one 8-fold at 300 °C. The methods share their entropies, whose error can be tenfold too, and isn't in the spread.", "200 °C": {"log10_of_the_rate_per_s": {"ωB97M-V": -2.7, "PBE0-D3(BJ)": -2.0, "r²SCAN-D4": -0.9, "ωB97M(2)": -3.2, "CCSD(T)": -3.3}, "spread_across_methods_in_powers_of_ten": 2.4, "in_ωB97M-V": {"set_by": "the saddle", "ΔH_kJ_per_mol": 139, "log10_of_the_prefactor_of_exp(−ΔH/RT)_per_s": 12.6}}, "300 °C": {"log10_of_the_rate_per_s": {"ωB97M-V": 0.1, "PBE0-D3(BJ)": 0.6, "r²SCAN-D4": 1.6, "ωB97M(2)": -0.3, "CCSD(T)": -0.4}, "spread_across_methods_in_powers_of_ten": 2.0, "in_ωB97M-V": {"set_by": "the saddle", "ΔH_kJ_per_mol": 139, "log10_of_the_prefactor_of_exp(−ΔH/RT)_per_s": 12.7}}, "400 °C": {"log10_of_the_rate_per_s": {"ωB97M-V": 2.1, "PBE0-D3(BJ)": 2.6, "r²SCAN-D4": 3.4, "ωB97M(2)": 1.8, "CCSD(T)": 1.7}, "spread_across_methods_in_powers_of_ten": 1.7, "in_ωB97M-V": {"set_by": "the saddle", "ΔH_kJ_per_mol": 139, "log10_of_the_prefactor_of_exp(−ΔH/RT)_per_s": 12.8}}}, "species": [{"species": "AlCl2(NEt2)", "name": "dichloro(diethylamido)aluminium", "formula": "C4H10AlCl2N", "spin": "singlet", "starts_relaxed": {"by the learned potential": 32, "by DFT, until clearly higher": 3}, "in_PBE0-D3(BJ)": {"bonds_to_the_centre": [{"ligand": "Cl", "count": 2, "distances_Å": {"Al–Cl": 2.085}, "bond_order": 0.94, "relaxed_force_constant_N_per_m": 264, "ligand's_intrinsic_charge_e": -0.37}, {"ligand": "NEt2", "count": 1, "distances_Å": {"Al–N": 1.752}, "bond_order": 0.92, "relaxed_force_constant_N_per_m": 419, "ligand's_intrinsic_charge_e": -0.34}], "angles_degrees": {"Cl–Al–Cl": [119], "Cl–Al–N": [120]}, "centre's_charge_e": {"intrinsic": 1.07, "Bader": 2.4}, "dipole_moment_D": 2.5, "highest_filled_level_eV": -6.8, "orbital_gap_eV": 5.98, "zero_point_energy_kJ_per_mol": 375.0, "entropy_at_298_K_J_per_mol_K": 438, "strongest_harmonic_infrared_bands_[cm⁻¹,km/mol]": [[608, 173], [1064, 82], [1205, 94], [1408, 67], [3126, 120]], "atoms_Å": "Al 0.000 0.000 0.000; Cl 0.120 1.783 -1.074; Cl 1.193 -0.250 1.692; C -1.394 -1.925 -2.895; C -1.927 -1.155 -1.698; N -1.091 -1.271 -0.513; C -1.231 -2.523 0.217; C -2.478 -2.585 1.083; H -0.417 -1.540 -3.192; H -1.285 -2.988 -2.676; H -2.072 -1.829 -3.746; H -2.016 -0.099 -1.965; H -2.944 -1.491 -1.464; H -0.351 -2.662 0.851; H -1.227 -3.361 -0.489; H -3.386 -2.446 0.494; H -2.552 -3.554 1.582; H -2.450 -1.808 1.850"}}, {"species": "AlHCl2", "name": "dichlorohydridoaluminium", "formula": "HAlCl2", "spin": "singlet", "starts_relaxed": {"by the learned potential": 16, "by DFT, until clearly higher": 3}, "in_PBE0-D3(BJ)": {"bonds_to_the_centre": [{"ligand": "H", "count": 1, "distances_Å": {"Al–H": 1.561}, "bond_order": 0.88, "relaxed_force_constant_N_per_m": 231, "ligand's_intrinsic_charge_e": -0.23}, {"ligand": "Cl", "count": 2, "distances_Å": {"Al–Cl": 2.081}, "bond_order": 0.97, "relaxed_force_constant_N_per_m": 269, "ligand's_intrinsic_charge_e": -0.36}], "angles_degrees": {"Cl–Al–Cl": [118], "Cl–Al–H": [121]}, "centre's_charge_e": {"intrinsic": 0.96, "Bader": 2.33}, "dipole_moment_D": 1.05, "highest_filled_level_eV": -9.34, "orbital_gap_eV": 7.85, "zero_point_energy_kJ_per_mol": 25.9, "entropy_at_298_K_J_per_mol_K": 289, "strongest_harmonic_infrared_bands_[cm⁻¹,km/mol]": [[450, 102], [481, 42], [583, 36], [655, 290], [2009, 100]], "atoms_Å": "Al 0.000 0.000 0.000; H 0.319 0.929 -1.214; Cl 1.432 -0.376 1.463; Cl -1.868 -0.896 0.199"}}, {"species": "EtN=CHMe", "name": "N-ethylethanimine", "formula": "C4H9N", "smiles": "CC=NCC", "spin": "singlet"}], "run_times": ["search over shapes, conformers and spins, with the learned potential OrbMol-v2, 3 runs (4 to 18 atoms): 21 to 91 s each on 4 vCPUs (AMD EPYC, Intel Xeon).", "PBE0-D3(BJ) relaxations and vibrations, in the DFT code (18 atoms): 207 s on 8 vCPUs (AMD EPYC).", "single points in four functionals, with PBE0's charges and bond orders, in the DFT code, 2 runs (18 atoms): 102 to 152 s each on 8 vCPUs (AMD EPYC).", "PBE0-D3(BJ) relaxations and vibrations, in the DFT code, 2 runs (4 to 14 atoms): 23 to 48 s each on 4 vCPUs (AMD EPYC).", "single points in four functionals, with PBE0's charges and bond orders, in the DFT code, 2 runs (4 to 14 atoms): 25 to 47 s each on 4 vCPUs (AMD EPYC).", "CCSD(T) in a triple-zeta basis, and MP2 in a quadruple-zeta one, in the DFT code, 3 runs (14 to 18 atoms): 19 to 349 s each on 16 vCPUs (AMD EPYC).", "CCSD(T) in a triple-zeta basis, and MP2 in a quadruple-zeta one, in the DFT code (4 atoms): 13 s on 4 vCPUs (AMD EPYC).", "search for the saddle point, with the learned potential OrbMol-v2 (18 atoms): 495 s on 4 vCPUs (AMD EPYC).", "PBE0-D3(BJ) saddle search and vibrations, in the DFT code (18 atoms): 111 s on 8 vCPUs (AMD EPYC)."]}